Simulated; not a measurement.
{"formula": "Li2AcPuSe4", "space_group": "P2/m", "property": "effective masses", "method": {"name": "r²SCAN+rVV10 without spin–orbit coupling or phonons, as the bare bands' conductivity masses, averaged over each edge's carriers at 300 K", "program": "The DFT code and BoltzTraP2 26.3.1"}, "notes": ["A carrier's mass is the harmonic mean over directions.", "The distance to the next band is the least at one k-point, among the states within 0.1 eV of the edge.", "A density-of-states mass is that of one band with both spins which would hold as many carriers.", "The moments are held in their order, which a real crystal may have lost at 300 K. Another order, even of nearly the same energy, can halve or double a heavy mass.", "Values are capped at 50 mₑ. A heavier mass is only rough, and the interpolation's noise can make it far too light.", "In reality an actinide's 5f bands are much changed by spin–orbit coupling and by correlation, which are left out, so the figures for any edge that is made of them are only a rough guide.", "The remaining notes are on the crystal's structure and ground state.", "A partly filled 5f shell has several states in r²SCAN, and a calculation can end in one that is up to 0.1 eV per atom above the lowest, with another gap and another ranking of the magnetic orders.", "r²SCAN puts the filled 5f levels of plutonium too high and the empty ones too low, so the real gap may be much wider than r²SCAN's.", "r²SCAN+rVV10 can choose the wrong magnetic order, or give one to a crystal that really has none."], "caution": "Some of these results are doubtful; see the notes after them.", "values": {"electron_mass_mₑ": 10, "electron_masses_by_direction_mₑ": {"along b": 3.6, "at 2° from [101]": "over 50", "at 6° from [10−1]": "over 50"}, "electron_density_of_states_mass_mₑ": 5.8, "effective_density_of_conduction_states_at_300_K_per_cm3": 3.5e+20, "distance_to_the_next_conduction_band_of_its_spin_eV": 0.13, "distance_to_the_conduction_bottom_of_the_other_spin_eV": 0.12, "hole_mass_mₑ": 9.6, "hole_masses_by_direction_mₑ": {"along b": 4.8, "along [101]": 10, "at 5° from [10−1]": "over 50"}, "hole_density_of_states_mass_mₑ": 6.3, "effective_density_of_valence_states_at_300_K_per_cm3": 3.9e+20, "distance_to_the_next_valence_band_of_its_spin_eV": 0.0, "distance_to_the_valence_top_of_the_other_spin_eV": 0.03}, "structure": {"cell": {"a": 6.924, "b": 4.295, "c": 7.437, "beta": 110.96}, "sites": [["Li", "1a", 0, 0, 0], ["Li", "1f", 0, 0.5, 0.5], ["Ac", "1e", 0.5, 0.5, 0], ["Pu", "1g", 0.5, 0, 0.5], ["Se", "2m", 0.2342, 0, 0.7317], ["Se", "2n", 0.2412, 0.5, 0.2601]], "relaxed_in": "r²SCAN+rVV10", "starting_structure": "a calculated one from the Alexandria database"}, "ground_state": {"method": "r²SCAN+rVV10", "program": "dft", "energy_above_hull_meV_per_atom": 61, "magnetic_order": "ferrimagnetic"}, "notes_on_the_results": {"notes": ["Electrons: 3.63 mₑ along b, 130 at 2° from [101] and 410 at 6° from [10−1], with a harmonic mean of 10.5. Their density-of-states mass, that of one band with both spins which would hold as many carriers as all their valleys do, is 5.84 mₑ. At the edge's own wavevector, the next band of its spin lies 0.24 eV higher. Among the states within 0.1 eV of the edge, that vertical distance falls to about 0.13 eV. The other spin's edge lies about 0.12 eV higher.", "Holes: 4.78 mₑ along b, 10.4 along [101] and 120 at 5° from [10−1], with a harmonic mean of 9.58. Their density-of-states mass, that of one band with both spins which would hold as many carriers as all their valleys do, is 6.25 mₑ. At the edge's own wavevector, the next band of its spin lies 0.09 eV lower. Among the states within 0.1 eV of the edge, that vertical distance falls to zero. The other spin's edge lies about 0.03 eV lower.", "The gap of these bands, 0.75 eV, is well under HSE06's, 2.22, so their edges may be other states than the real ones, or have other shapes.", "The magnetic cell is twice as large as the crystal's primitive cell. That folds the bands, so the next band can be the same one, brought from another wavevector.", "The remaining notes are on the crystal's structure and ground state.", "The ground state's moments on plutonium are the spins alone, without the orbital moments that spin–orbit coupling brings. The real moments on plutonium, and their order, may be quite different, or they may vanish.", "Its opposed Pu moments are equal, as in an antiferromagnet, and it counts as ferrimagnetic only because the cell that was calculated lacks the symmetry that relates their sites in the structure that is given.", "In its magnetic order, a distortion shifts atoms by up to 0.01 Å, which is averaged out in the structure that is given."], "on_the_method": {"known_error": "We have no test on magnets or on bands as narrow as its electrons' and holes', whose masses depend strongly on the functional, and whose real carriers often hop as small polarons."}}, "run_times": {"this_property": ["r²SCAN+rVV10 single point with band energies, 5 runs (16 atoms, 100 k-points, spin-polarised): from 2.6 min (bands at 42 k-points) to 13 min (bands at 260 k-points) on 16 vCPUs (Intel Xeon), summing to 39 min.", "BoltzTraP2, band interpolation and Boltzmann transport (16 atoms, 10 bands, 525 irreducible k-points): 5 s on 4 vCPUs (Intel Xeon).", "Together these used 10 vCPU-hours."]}}